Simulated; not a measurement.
{"formula": "C22H12MnO8", "space_group": "P-1", "property": "Bader charges", "method": {"name": "r²SCAN+rVV10, with Bader's analysis of the density", "program": "our DFT code", "known_error": "In our tests on over 100 crystals, our DFT code's and VASP's mean charges of an element differed by 0.01 e in the median, and by about 0.3 e at most, in perchlorates, where our DFT code's match a calculation with all the electrons."}, "notes": ["Sites are numbered by element in the order of the structure's list, and are given only where an element's atoms differ by 0.05 e or more.", "A Bader charge is not an oxidation state: in a salt it's usually smaller, and in an alloy it also counts how the atoms share the space.", "Our own script averages the atoms' charges, and gives any maximum of the density on a bond between two like atoms of a non-metal or metalloid to those atoms.", "The remaining notes are on the crystal's structure and ground state.", "Without a U, the gap in r²SCAN+rVV10 of a compound with moments on an open d shell can be several times too narrow.", "r²SCAN+rVV10 can choose the wrong magnetic order, or give one to a crystal that really has none."], "caution": "The crystal's structure or ground state is in some doubt; see the notes after the results.", "structure": {"cell": {"a": 4.599, "b": 9.6, "c": 9.86, "alpha": 76.11, "beta": 80.51, "gamma": 79.32}, "sites": [["Mn", "1a", 0, 0, 0], ["H", "2i", 0.0697, 0.8255, 0.7488], ["H", "2i", 0.1698, 0.6371, 0.3081], ["H", "2i", 0.2987, 0.5943, 0.8848], ["H", "2i", 0.319, 0.2012, 0.6223], ["H", "2i", 0.4038, 0.4039, 0.4457], ["H", "2i", 0.4856, 0.2357, 1.0117], ["C", "2i", 0.0105, 0.7254, 0.7373], ["C", "2i", 0.0749, 0.4643, 0.7983], ["C", "2i", 0.1183, 0.5347, 0.2975], ["C", "2i", 0.1432, 0.5952, 0.813], ["C", "2i", 0.1985, 0.3259, 0.8856], ["C", "2i", 0.1925, 0.2718, 0.355], ["C", "2i", 0.2475, 0.4042, 0.3744], ["C", "2i", 0.3493, 0.1328, 0.4278], ["C", "2i", 0.4042, 0.1144, 0.5667], ["C", "2i", 0.4269, 0.0273, 0.2086], ["C", "2i", 0.4496, 0.0151, 0.3614], ["O", "2i", 0.1009, 0.2119, 0.8951], ["O", "2i", 0.2387, 0.9661, 0.1776], ["O", "2i", 0.3882, 0.9015, 0.8801], ["O", "2i", 0.4171, 0.3337, 0.9519]], "relaxed_in": "r²SCAN+rVV10", "starting_structure": "a measured one from the Crystallography Open Database"}, "values": {"mean_charges_e": {"Mn": 1.64, "H": 0.17, "C": 0.29, "O": -1.27}, "charges_of_unlike_sites_e": {"H1": 0.1, "H2": 0.08, "H3": 0.1, "H4": 0.06, "H5": 0.05, "H6": 0.66, "C1": -0.04, "C2": -0.01, "C3": -0.02, "C4": -0.03, "C5": 1.64, "C6": -0.02, "C7": -0.02, "C8": 0.01, "C9": -0.01, "C10": 1.74, "C11": -0.03, "O1": -1.29, "O2": -1.28, "O3": -1.3, "O4": -1.23}, "mean_basin_volumes_Å3": {"Mn": 9.8, "H": 5.5, "C": 9.5, "O": 15.3}}, "ground_state": {"method": "r²SCAN+rVV10", "program": "our DFT code", "energy_above_hull_meV_per_atom": 188, "magnetic_order": "antiferromagnetic"}, "notes_on_the_results": {"notes": ["The remaining notes are on the crystal's structure and ground state.", "Its volume ends 9% smaller than in the measured structure from which it began."]}, "run_times": {"this_property": ["Our DFT code, r²SCAN+rVV10 single point with Bader charges (86 atoms, 48 k-points, spin-polarised): 2.1 min on 16 vCPUs (AMD EPYC)."]}}